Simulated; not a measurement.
{"formula": "KNaV4O9·2H2O", "space_group": "C2/c", "property": "orbital make-up of the electronic states", "method": {"name": "r²SCAN+U (U = 1 eV on V), with Löwdin's projections of the states", "program": "our DFT code", "known_error": "In our tests on eleven compounds of Cr to Ni, VASP's U, which acts on other orbitals than our DFT code's, gave the d states 1 to 9 points more of the valence edge, in one made the lowest empty state another band's, and moved the d states' centre up by up to 0.4 eV and the anion's p down by up to 0.6 in the five where those were compared, while another choice of orbitals often changes a share by 10 to 60% of itself."}, "notes": ["Our DFT code projects the states on free atoms' orbitals, made orthogonal by Löwdin's method, and our own script averages over energy, so counts and shares are approximate.", "A shell's centre is the mean energy of the middle 80% of its filled states, over all its element's atoms, and its marks are the means around their 10% and 90% points. Its count includes its share of the bonds, so a formally empty shell has one too.", "What a shell has below the lowest energy that is counted, as in the 2s bands of N, O and F, is left out, so its count can be short.", "Energies are from the valence-band top, and states are counted down to −12 eV, or −17 for K 3p. A shell may have gaps between its marks, so its centre is a mean and needn't be a level. Weight in a distant band can pull a mark far out, and the centre too.", "The U lowers the filled states of the shell that it acts on and raises the empty ones, so these figures depend on its size.", "The shares of the highest filled and the lowest empty state are means over any states that are degenerate with them. Those within 0.3 eV can differ, since a flatter band nearby can outweigh that state.", "The rest of the states lies in shells that aren't named, such as most elements' outer s, or in no orbital, as between the atoms. Most metals' empty p shells aren't projected on, so their neighbours' counts and shares take in part of that weight.", "The remaining notes are on the crystal's structure and ground state.", "r²SCAN+U can choose the wrong magnetic order, or give one to a crystal that really has none.", "A U can give moments to a compound with one d electron that really has none, as it does the metal SrVO₃, and VO₂, whose ions really pair."], "caution": "The crystal's structure or ground state is in some doubt; see the notes after the results.", "values": {"filled_shells": {"K 3p": {"electrons_per_atom": 6.0, "centre_eV": -12.4, "lower_mark_eV": -12.5, "upper_mark_eV": -12.3}, "V 3d": {"electrons_per_atom": 3.0, "centre_eV": -3.46, "lower_mark_eV": -5.7, "upper_mark_eV": -0.1}, "O 2p": {"electrons_per_atom": 4.9, "centre_eV": -4.02, "lower_mark_eV": -6.4, "upper_mark_eV": -2.6}, "H 1s": {"electrons_per_atom": 0.3, "centre_eV": -8.22, "lower_mark_eV": -8.7, "upper_mark_eV": -5.1}}, "shares_within_0.3_eV_of_the_valence_band_top_percent": {"V 3d": 81, "O 2p": 18, "the rest": 2}, "shares_within_0.3_eV_of_the_conduction_band_bottom_percent": {"V 3d": 74, "O 2p": 21, "H 1s": 1, "the rest": 5}, "shares_of_the_highest_filled_state_percent": {"V 3d": 78, "O 2p": 20, "the rest": 2}, "shares_of_the_lowest_empty_state_percent": {"V 3d": 75, "O 2p": 20, "H 1s": 1, "the rest": 4}}, "structure": {"cell": {"a": 8.266, "b": 15.51, "c": 8.346, "beta": 90.37}, "sites": [["K", "4e", 0, 0.0117, 0.25], ["Na", "4e", 0, 0.3475, 0.25], ["V", "8f", 0.0976, 0.7965, 0.0378], ["V", "8f", 0.2069, 0.2916, 0.844], ["O", "4e", 0, 0.7572, 0.25], ["O", "8f", 0.0966, 0.1, 0.5214], ["O", "8f", 0.1052, 0.2515, 0.039], ["O", "8f", 0.1724, 0.4523, 0.1522], ["O", "8f", 0.2075, 0.3962, 0.8345], ["O", "8f", 0.2095, 0.2541, 0.3549], ["H", "8f", 0.1638, 0.4886, 0.6895], ["H", "8f", 0.1856, 0.4536, 0.0367]], "relaxed_in": "r²SCAN+U (U = 1 eV on V)", "starting_structure": "a measured one from the Crystallography Open Database"}, "ground_state": {"method": "r²SCAN+U", "program": "our DFT code", "energy_above_hull_meV_per_atom": 13, "magnetic_order": "antiferromagnetic"}, "notes_on_the_results": {"notes": ["The highest energy at which K 3p holds most of the states is −12.33 eV, and the next band begins 3.55 eV above that.", "The remaining notes are on the crystal's structure and ground state.", "The electrons with a U may settle in several states, and this is the lowest that a search found in this cell."]}, "run_times": {"this_property": ["Our DFT code, r²SCAN+U single point with density of states (42 atoms, 48 k-points, 448-point k-mesh for the density of states, spin-polarised): 7.6 min on 16 vCPUs (AMD EPYC)."]}}